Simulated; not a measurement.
{"formula": "Nd2NiMnO6", "space_group": "P2_1/c", "property": "dielectric response", "method": {"name": "r²SCAN+U (U = 2.4 eV on Ni and 1.7 eV on Mn) finite displacements for the vibrations and the Born charges, by forces and Berry phases, and HSE06 perturbation theory for the electronic permittivity, at 0 K, in its magnetic order", "program": "our DFT code", "known_error": "In our tests of this method on magnetic insulators in which HSE06 gave a value, most of them with a U, the electronic permittivity was typically 5% from the measured one (12 crystals, whose mean errors reached 10%), and the static one typically 7% (15, many measured at room temperature, whose mean errors reached 21%), but no tested crystal had 4f in the core."}, "notes": ["The indices and the reflectance, at normal incidence, hold well below the gap and above the vibrations, and the polarisability is by Clausius and Mossotti's relation. A single permittivity is a mean over directions, and the single index and the reflectance follow from the mean electronic permittivity. The principal indices are listed lowest first, and the birefringence is their spread.", "Tensors have x along a and y in the plane of a and b, and a Born tensor is that of the atom at its site's listed position, with a row for each direction of the field. An element's sites are numbered in the structure's order.", "The listed frequencies are harmonic, at Γ and transverse, with each degenerate set given once. Stability away from Γ wasn't calculated.", "The remaining notes are on the crystal's structure and ground state.", "Nd is calculated as trivalent, with its 4f electrons held in the core, so their moment and levels are left out. Its PAW file is pslibrary's, regenerated with an added f projector that was set by agreement with VASP.", "In our tests on oxides, the gap in r²SCAN with a U missed measured ones by 0.5 eV on average, and was about as often too wide as too narrow.", "r²SCAN+U can choose the wrong magnetic order, or give one to a crystal that really has none."], "caution": "Some of these results are doubtful; see the notes after them.", "structure": {"cell": {"a": 5.414, "b": 5.501, "c": 9.401, "beta": 125.2}, "sites": [["Nd", "4e", 0.2392, 0.0467, 0.7495], ["Ni", "2a", 0, 0, 0], ["Mn", "2d", 0.5, 0, 0.5], ["O", "4e", 0.1792, 0.2037, 0.4586], ["O", "4e", 0.2549, 0.7202, 0.457], ["O", "4e", 0.3373, 0.0168, 0.2586]], "relaxed_in": "r²SCAN+U (U = 2.4 eV on Ni and 1.7 eV on Mn)", "starting_structure": "a calculated one from the Materials Project"}, "values": {"static_permittivity": 17.9, "electronic_permittivity": 5.59, "ionic_permittivity": 12.3, "refractive_index": 2.36, "principal_refractive_indices": [2.345, 2.369, 2.377], "birefringence": 0.032, "reflectance_below_the_gap": 0.164, "electronic_polarisability_Å3_per_formula_unit": 16.5, "static_permittivity_tensor": [[18.5, 0, 0.2], [0, 17.8, 0], [0.2, 0, 17.3]], "electronic_permittivity_tensor": [[5.63, 0, 0.05], [0, 5.61, 0], [0.05, 0, 5.51]], "born_charges_e": [{"site": "Nd", "mean": 4.13, "tensor": [[4.29, 0.28, 0.2], [0.2, 4.12, 0.06], [-0.13, 0.24, 3.97]]}, {"site": "Ni", "mean": 2.41, "tensor": [[2.39, 0.11, -0.14], [-0.03, 2.44, 0.03], [0.08, 0.03, 2.4]]}, {"site": "Mn", "mean": 4.01, "tensor": [[4.0, 0.27, 0.36], [-0.02, 3.98, -0.13], [-0.14, -0.08, 4.07]]}, {"site": "O1", "mean": -2.44, "tensor": [[-2.89, 0.5, -0.18], [0.66, -2.44, 0.21], [-0.14, 0.01, -2.0]]}, {"site": "O2", "mean": -2.45, "tensor": [[-2.37, -0.7, -0.41], [-0.55, -3.01, -0.45], [-0.24, -0.27, -1.97]]}, {"site": "O3", "mean": -2.45, "tensor": [[-2.23, 0.21, 0.28], [0.23, -1.88, 0.13], [0.55, 0.19, -3.23]]}], "infrared_active_frequencies_cm-1": [92, 129, 132, 178, 179, 182, 186, 188, 220, 268, 277, 281, 282, 287, 290, 320, 338, 349, 359, 395, 401, 414, 429, 443, 461, 463, 500, 539, 547, 557, 564, 570, 580], "permittivity_that_each_adds": [0.0, 0.17, 0.03, 1.37, 1.53, 0.08, 1.22, 0.59, 0.06, 0.16, 0.02, 1.12, 0.0, 1.08, 0.93, 0.02, 0.0, 0.01, 0.03, 0.03, 0.15, 0.6, 0.74, 0.94, 0.1, 0.02, 0.05, 0.0, 0.45, 0.03, 0.45, 0.29, 0.0], "other_optical_frequencies_cm-1": [96, 106, 146, 147, 156, 172, 204, 230, 235, 276, 322, 336, 367, 404, 451, 455, 463, 503, 511, 517, 520, 608, 635, 650], "highest_polar_longitudinal_frequency_cm-1": 682}, "ground_state": {"method": "r²SCAN+U", "program": "our DFT code", "energy_above_hull_meV_per_atom": 0, "magnetic_order_without_4f_moments": "ferromagnetic"}, "notes_on_the_results": {"notes": ["Perturbation theory here doesn't take r²SCAN with spin, so the electronic permittivity is HSE06's, on the same structure. The field's k-mesh was a little too coarse. So HSE06's response is corrected by half of the change that PBEsol+U shows from that mesh to a converged one, since HSE06's electronic permittivity changed by about that share in our tests. Uncorrected, the mean electronic permittivity is 5.53.", "Of the 12.3 that the ions add to the mean permittivity, 1.53 comes from the vibration at 179 cm⁻¹ (kinetic energy 36% Nd, 30% Ni, 20% O and 14% Mn), 1.37 from that at 178 cm⁻¹ (35% Nd, 31% Ni, 18% O and 15% Mn) and 1.22 from that at 186 cm⁻¹ (38% Nd, 28% Ni, 18% O and 16% Mn). The lowest vibration that adds 0.1 or more is at 129 cm⁻¹ (84% Nd), and adds 0.17. The polar vibrations' mean frequency, weighted by what each adds and taken over inverse squares, is 238 cm⁻¹.", "The lowest optical vibration's kinetic energy is 90% Nd, and the highest one's 100% O.", "The structure's symmetry forbids piezoelectricity.", "For comparison, the crystal was relaxed again and calculated wholly in PBEsol, with a U of 3.9 eV on Mn and 6.2 eV on Ni. Its volume there is 0.8% smaller. Its gap on the k-mesh is then 1.78 eV. That gives a mean electronic permittivity of 6.65 and a static one of 18.6, with the lowest vibration at 92 cm⁻¹. That relaxation, and any run in PBEsol with phonons or Berry phases, count in this record's times, but not in its values."]}, "run_times": {"this_property": ["Our DFT code, r²SCAN+U finite-difference Γ-point phonons with their ground state (20 atoms, 72 k-points, spin-polarised): 16 min on 16 vCPUs (AMD EPYC).", "Our DFT code, r²SCAN+U single point with Berry-phase polarisation, 31 runs (20 atoms, 144 k-points, spin-polarised): 22 to 50 s each on 16 vCPUs (AMD EPYC), summing to 22 min.", "Our DFT code, HSE06 single point (20 atoms, 24 k-points, spin-polarised): 3.5 min on 16 vCPUs (AMD EPYC).", "Our DFT code, HSE06 DFPT permittivity and Born charges with their ground state (20 atoms, 24 k-points, spin-polarised): 24 min on 32 vCPUs (AMD EPYC).", "Our DFT code, PBEsol+U single point (20 atoms, 36 k-points, spin-polarised): 29 s on 4 vCPUs (AMD EPYC).", "Our DFT code, PBEsol+U single point, 2 runs (20 atoms, 200 k-points, spin-polarised): 31 to 36 s each on 16 vCPUs (AMD EPYC).", "Our DFT code, PBEsol+U single point with band energies, 6 runs (20 atoms, 200 k-points, spin-polarised): from 30 s (bands at 20 k-points) to 42 s (bands at 98 k-points) on 16 vCPUs (AMD EPYC), summing to 3.6 min.", "Our DFT code, PBEsol+U DFPT permittivity and Born charges with their ground state, 2 runs (20 atoms, spin-polarised): 2.0 min (24 k-points) and 6.2 min (72 k-points, 384-point k-mesh for the field's response in a reduced basis) on 16 vCPUs (AMD EPYC).", "Our DFT code, PBEsol+U relaxation (20 atoms, 36 k-points, spin-polarised, 7 steps): 54 s on 16 vCPUs (AMD EPYC).", "Our DFT code, PBEsol+U DFPT Γ-point phonons, permittivity and Born charges with their ground state (20 atoms, 72 k-points, 384-point k-mesh for the field's response in a reduced basis, spin-polarised): 29 min on 16 vCPUs (AMD EPYC).", "Together these used 35 vCPU-hours."]}}